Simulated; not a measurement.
{"formula": "NaHgF4", "space_group": "C2/m", "property": "relaxed structure and formation energy", "method": {"name": "r²SCAN", "program": "dft", "known_error": "On oxides and halides in our tests, it missed measured formation enthalpies by 0.07 eV per atom and volumes by 1% on average. Its competing phases and elements may have used any of our builds. Put on one zero, their energies agreed within 0.13 meV per atom in nine of ten, but about one magnetic run in fifty ended in another state."}, "notes": ["A learned potential took the relaxation's first steps, and DFT finished it. No distortion of lower symmetry was looked for, except any that an order of spins or orbitals brings, so the crystal may be unstable against one.", "The values with spin–orbit coupling rest on a further run, with no atom moved and the spins started along c. All the others leave it out.", "The hull is built from a list of measured and predicted phases of these elements, in the same method. Most of those were relaxed by a learned potential and then loosely by DFT, which in a few left the potential's cell as it was.", "A label such as F1 counts that element's sites, in the structure's order.", "The formation energy is relative to bcc Na, solid Hg and F₂ molecules.", "Its gap is called direct or indirect in the zone of the magnetic cell, which is twice as large as the crystal's primitive cell and folds its bands.", "r²SCAN can choose the wrong magnetic order, or give one to a crystal that really has none."], "caution": "Some of these results are doubtful; see the notes after them.", "values": {"formation_energy_eV_per_atom": -1.873, "energy_above_hull_meV_per_atom": 34, "cohesive_energy_eV_per_atom": 2.72, "band_gap_eV": 0.86, "gap_is_direct": false, "least_direct_gap_eV": 1.04, "density_g_per_cm3": 5.89, "volume_Å3_per_atom": 14.08, "magnetic_order": "antiferromagnetic", "kind_of_order_is_decided_in_this_method": false, "net_moment_μB_per_formula_unit": 0.0, "formation_energy_with_spin_orbit_eV_per_atom": -1.881, "band_gap_with_spin_orbit_eV": 0.83, "dimensions_of_bonding": 3, "is_polar": false, "nearest_neighbours_Å": {"Hg–F": 2.07, "Na–F": 2.32}, "neighbours": {"Na": "8 F (2 at 2.32, 2 at 2.35 and 4 at 2.62 Å) [NaF₈ cube]", "Hg": "8 F (2 at 2.07, 2 at 2.09 and 4 at 2.62 Å) [HgF₄ square, angles 81 to 99°]", "F1": "3 Hg (1 at 2.09 and 2 at 2.62 Å) and 1 Na at 2.32 Å", "F2": "1 Hg at 2.07 Å and 3 Na (1 at 2.35 and 2 at 2.62 Å)"}, "shortest_distances_of_other_pairs_Å": {"Na–Hg": 3.48, "Na–Na": 3.93, "Hg–Hg": 3.93}, "lowest_mixture_of_other_formulas": [{"formula": "Na2HgF5", "space_group": "Cmcm", "share_of_atoms": 0.667, "formation_energy_eV_per_atom": -2.129, "structure_is_from": "Alexandria"}, {"formula": "HgF4", "space_group": "P2_1/c", "share_of_atoms": 0.208, "formation_energy_eV_per_atom": -1.067, "structure_is_from": "our own calculations"}, {"formula": "HgF2", "space_group": "Fm-3m", "share_of_atoms": 0.125, "formation_energy_eV_per_atom": -1.614, "structure_is_from": "the Materials Project"}], "energy_above_that_mixture_meV_per_atom": -30}, "structure": {"cell": {"a": 6.463, "b": 4.462, "c": 6.455, "beta": 114.85}, "sites": [["Na", "2a", 0, 0, 0], ["Hg", "2d", 0, 0.5, 0.5], ["F", "4i", 0.1464, 0, 0.3955], ["F", "4i", 0.4005, 0, 0.1509]], "relaxed_in": "r²SCAN", "before_relaxation": {"source": "a calculated one from the Alexandria database", "space_group": "C2/m", "cell": {"a": 6.599, "b": 4.586, "c": 6.576, "beta": 114.86}, "sites": [["Na", "2a", 0, 0, 0], ["Hg", "2d", 0, 0.5, 0.5], ["F", "4i", 0.1465, 0, 0.3954], ["F", "4i", 0.3987, 0, 0.1495]]}}, "notes_on_the_results": {"notes": ["Through its 8 F, Na shares edges with 6 Na and 6 Hg. Through its 8 F, Hg shares edges with 6 Na and 6 Hg.", "The crystal lies 34 meV per atom above another structure of this formula, one built by analogy with a form of RbHgF₄, in space group I4/mcm. That structure has a formation energy of −1.907 eV per atom and 13.8 Å³ per atom, and is listed with 12 atoms in its primitive cell. On its own mesh of k-points, that structure's gap is 0.7 eV in r²SCAN (a full calculation may find another magnetic order, and a gap that differs by about 1 eV).", "The relaxed crystal is itself among the listed phases, one from Alexandria.", "The magnetic order is undecided, since the lowest states are too close to rank with confidence.", "The gap depends on the order: in r²SCAN and on the same k-points, another state, with a net moment of 1.0 μB per formula unit, has a gap that is 0.12 eV narrower.", "At its size, the gap in r²SCAN is typically 20 to 40% too narrow, by our tests, and can be under half the real one."]}, "run_times": {"relaxation_and_ground_state": ["The learned potential PET-MAD, first guess at the structure, which DFT may not use (6 atoms): 12 s on 4 vCPUs (AMD EPYC).", "r²SCAN single point, 10 runs: from 8 s (6 atoms, 288 k-points, light settings) to 18 s (6 atoms, 480 k-points, spin-polarised) on 4 vCPUs (Intel Xeon), summing to 2.1 min.", "r²SCAN single point, 4 runs (spin-polarised): from 6 s to 11 s (both of those: 12 atoms, 144 k-points, light settings) on 16 vCPUs, summing to 31 s.", "r²SCAN relaxation (6 atoms, 288 k-points, spin-polarised, 6 steps): 10 s on 16 vCPUs (AMD EPYC).", "r²SCAN single point with band energies, 2 runs (12 atoms, 240 k-points, spin-polarised): 9 s (bands at 65 k-points) and 16 s (bands at 205 k-points) on 16 vCPUs (AMD EPYC).", "r²SCAN single point with band energies (12 atoms, 100 k-points, bands at 11 k-points, spin-polarised): 20 s on 4 vCPUs (Intel Xeon).", "r²SCAN+SOC single point with band energies (12 atoms, 100 k-points, bands at 11 k-points): 10 s on 16 vCPUs (AMD EPYC).", "Together these used 31 vCPU-minutes."]}}